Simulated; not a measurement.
{"material": "amorphous SiO₂/largely crystalline HfO₂ with an oxide layer of 75% P and 25% Ge", "family": "dipole layers between amorphous silica and largely crystalline hafnia", "design": {"dopant": "P", "codopant": "Ge", "share": 25}, "added_cations_1e14_per_cm2": {"Ge": 1.81, "P": 5.44}, "method": "Learned potentials made this structure. NEP89 quenched the two films, and PET-MAD relaxed them, and then, with every mass set to 25 u, melted the middle of the stack at 5000 K, held it at 3200 K for 4.5 ps, cooled it to 1400 K in 9 ps and then to 100 K, and relaxed it. r²SCAN at 500 eV (PAW, Γ point, dipole correction) then relaxed it for up to 12 steps, towards 0.12 eV/Å. Atoms tagged 0 stayed where the potentials put them, and those tagged 2 moved as one body. The undoped stacks' and crystalline oxides' values were calculated beforehand in the DFT code, with the same PAW files. A threshold shift is the vacuum step of a blank, which is the same stack with a layer of HfO₂, less this stack's. In trials with P alone, no chain of bonds joined the silica to the hafnia in 3 of 16 cells. The shift of such a cell is that of two separate faces with the oxide between them, and not of a bonded gate stack.", "check_against_measurements": "This method missed its check: for six elements, differences between mean shifts were 0.32 V off, where 0.25 was allowed and predicting no change gives 0.44. That supports a large change's direction, and not its size. The other quantities are unchecked. No measured shift was compared for Ge. No measured shift was compared for P.", "limits": "There is no silicon channel, gate metal or fixed charge, and the layer was put at the interface by hand. The potentials have no explicit long-range electrostatics. PET-MAD's energies favour large dipoles more than r²SCAN's do, so it probably exaggerates differences between layers. The slab's free faces can set its gap. The melt's height is fixed by an assumed volume for each oxide, which the added thickness mostly repeats.", "note": "This is one small glass. Its step scatters from glass to glass by 0.6 to 1.2 V, depending on the layer, so only the mean of many is a prediction. A state's shares are as the DFT code divides it among the atoms, and another division would give other shares.", "zero_of_the_shifts": "The blank only adds HfO₂ to HfO₂, which should shift nothing, yet its vacuum step lies 0.26 ± 0.05 V from that of the stack with no layer, for an unknown cause. So the zero of these shifts is unsure by about that much, and those from the blank were mostly more negative than the measured ones. This layer's mean shift is negative from the blank and positive from the stack with no layer, so the calculation doesn't show which way it moves a threshold.", "threshold_shift_of_all_cells_V": {"mean": -0.185, "standard_error": 0.107, "cells": 119, "mean_from_the_stack_with_no_layer": 0.08}, "r2SCAN": {"vacuum_step_hafnia_less_silica_eV": 0.899, "slab_gap_eV": 2.527, "highest_filled_state_shares": {"Si": 0.0, "O": 0.93, "Hf": 0.07, "P": 0.0, "Ge": 0.0}, "lowest_empty_state_shares": {"Si": 0.35, "O": 0.62, "Hf": 0.0, "P": 0.01, "Ge": 0.03}, "threshold_shift_V": -1.52, "largest_force_left_eV_per_angstrom": 0.09, "dopants": {"Ge": {"effective_coordination_number": 4.89, "oxygen_bond_angstrom": 1.807, "share_of_its_oxygens_on_Si": 0.1, "share_of_its_oxygens_on_Hf": 0.4}, "P": {"effective_coordination_number": 3.88, "oxygen_bond_angstrom": 1.531, "share_of_its_oxygens_on_Si": 0.29, "share_of_its_oxygens_on_Hf": 0.42}}, "Si_O_Si_bridges": 42, "oxygens_on_one_Si": 12, "O_O_bonds": 0}, "structure_from_the_learned_potentials": {"cell_angstrom": [10.5, 10.5, 30.0], "elements": "Si O O Si Si O O O O Si O O O Si O Si O Si O O O O Si O Si Si Si Si O O Si O O O Si Si Si Si O O O O Si O O O Si O O O O O O O O Si O O O O O O O O O Si O Si O Si O Si O O O Hf O O Hf O Hf Hf Hf O O Hf Hf O Hf O O O Hf O Hf O O O O O Hf Hf O O Hf O Hf O O O O O O Hf Hf O O Hf O O O O O Hf O Hf O O O Hf O Hf O O O Hf Hf O O Hf O O O O O O O O P O Ge P Ge O O P O O O O P O O O O O O O P P O", "tags": "011110101110101011011100011100110011010010000101001111111101111000100001212211212121211222211211112122212211112111122122121122222212211212112121111111111111111111111111111", "positions_angstrom": [[6.169, 8.598, 8.457], [0.89, 9.62, 12.137], [10.012, 3.03, 10.01], [7.489, 3.038, 13.883], [8.59, 2.671, 10.809], [3.147, 6.063, 6.698], [3.844, 4.995, 12.725], [7.966, 6.501, 5.954], [4.739, 8.102, 9.324], [7.679, 5.304, 11.011], [2.684, 5.685, 14.982], [3.481, 0.656, 8.117], [8.237, 5.943, 19.086], [1.668, 5.991, 7.388], [6.26, 5.342, 11.798], [1.436, 3.488, 6.088], [7.692, 7.028, 13.621], [2.42, 9.472, 11.652], [7.749, 8.847, 8.648], [1.206, 4.84, 12.875], [5.111, 1.168, 10.142], [9.128, 5.218, 11.803], [9.06, 3.06, 6.434], [9.16, 4.525, 7.079], [2.323, 1.757, 8.305], [10.328, 5.695, 12.784], [4.354, 2.345, 13.871], [10.124, 8.654, 11.899], [2.502, 4.258, 5.075], [5.231, 5.897, 5.298], [8.657, 7.719, 9.407], [8.248, 2.623, 12.437], [0.892, 1.212, 8.826], [1.892, 6.64, 8.867], [3.339, 7.243, 9.658], [2.608, 4.665, 13.675], [6.396, 6.218, 6.441], [0.425, 8.227, 17.564], [6.425, 4.864, 7.379], [9.197, 1.808, 7.468], [7.614, 3.881, 10.242], [5.918, 7.503, 7.297], [6.14, 3.351, 6.802], [2.119, 2.193, 6.753], [5.834, 2.175, 7.871], [2.936, 2.561, 9.67], [3.899, 4.96, 5.725], [8.84, 9.312, 12.665], [10.445, 3.09, 5.494], [4.702, 3.563, 6.053], [9.61, 8.539, 16.59], [2.735, 0.282, 10.834], [0.136, 7.234, 12.466], [7.505, 4.686, 14.174], [4.005, 5.932, 10.367], [3.683, 1.588, 10.794], [3.944, 1.941, 12.339], [8.605, 1.198, 9.985], [7.493, 2.953, 5.919], [2.58, 8.14, 10.784], [7.67, 6.758, 10.279], [9.747, 8.458, 10.332], [0.455, 2.383, 17.146], [9.209, 6.753, 8.285], [0.376, 6.528, 6.467], [5.028, 0.92, 8.536], [8.382, 0.1, 17.477], [9.854, 1.72, 8.95], [5.696, 10.062, 8.036], [9.309, 6.097, 6.837], [1.32, 4.409, 7.448], [4.76, 5.879, 11.786], [7.302, 10.12, 23.107], [5.448, 8.87, 17.68], [2.048, 2.384, 24.872], [5.553, 3.756, 23.397], [6.782, 3.886, 19.088], [3.262, 8.659, 19.048], [3.804, 6.339, 24.5], [2.198, 9.032, 21.314], [2.052, 3.754, 23.399], [3.717, 8.41, 16.944], [9.052, 9.006, 23.4], [5.488, 3.244, 21.191], [5.555, 5.194, 24.923], [7.352, 2.583, 20.643], [0.248, 5.833, 20.038], [7.301, 7.594, 22.916], [0.304, 6.341, 24.5], [0.299, 7.593, 22.915], [9.052, 7.635, 24.873], [7.026, 0.676, 20.179], [1.976, 10.18, 19.757], [5.554, 10.444, 24.923], [3.574, 7.481, 20.784], [0.334, 9.51, 18.611], [9.266, 6.37, 21.211], [9.045, 3.459, 21.285], [2.049, 7.634, 24.875], [0.193, 6.929, 18.445], [2.051, 9.005, 23.401], [7.304, 6.34, 24.499], [3.797, 7.593, 22.916], [9.023, 1.888, 19.236], [0.302, 1.091, 24.497], [0.302, 10.118, 23.109], [0.243, 2.429, 20.711], [2.006, 3.292, 21.388], [3.973, 0.523, 20.178], [2.052, 6.264, 20.662], [0.298, 2.342, 22.913], [8.622, 4.066, 17.393], [3.471, 3.646, 19.072], [9.118, 2.113, 16.978], [7.706, 7.458, 20.765], [9.052, 10.444, 24.923], [3.796, 2.342, 22.914], [4.902, 4.943, 18.534], [0.304, 4.87, 23.11], [2.053, 10.443, 24.924], [0.17, 0.43, 20.665], [5.55, 2.386, 24.869], [1.87, 1.736, 19.386], [5.617, 9.838, 19.366], [2.055, 5.192, 24.925], [3.803, 1.092, 24.498], [9.049, 2.386, 24.869], [3.802, 4.869, 23.11], [5.55, 7.635, 24.871], [9.052, 3.756, 23.397], [2.967, 2.224, 16.924], [7.303, 1.092, 24.496], [3.802, 10.118, 23.11], [1.708, 8.18, 16.657], [5.184, 1.152, 17.624], [5.552, 9.006, 23.399], [3.678, 2.428, 20.723], [7.298, 2.345, 22.913], [7.532, 8.79, 19.253], [8.95, 10.266, 19.641], [9.053, 5.194, 24.923], [8.885, 9.023, 21.272], [7.303, 4.871, 23.107], [5.504, 8.672, 21.069], [1.828, 4.599, 17.021], [3.245, 10.333, 16.692], [8.16, 6.473, 16.02], [4.785, 7.366, 12.487], [4.012, 1.164, 16.675], [0.586, 3.96, 19.302], [1.804, 3.079, 18.085], [3.1, 5.166, 16.406], [7.619, 8.773, 13.756], [9.748, 5.648, 14.3], [5.884, 2.836, 13.703], [8.25, 5.941, 14.682], [7.716, 9.479, 15.336], [3.012, 3.221, 14.238], [4.426, 8.135, 14.895], [9.844, 0.398, 15.606], [4.646, 8.533, 13.477], [4.973, 6.245, 19.96], [8.142, 2.379, 15.166], [6.454, 5.463, 17.371], [3.488, 9.412, 12.94], [5.991, 9.321, 13.284], [4.442, 1.291, 15.127], [3.594, 6.328, 17.344], [8.954, 9.872, 16.221], [7.64, 4.919, 18.161], [4.322, 4.297, 16.438]]}, "structure_after_r2SCAN": {"cell_angstrom": [10.5, 10.5, 30.0], "elements": "Si O O Si Si O O O O Si O O O Si O Si O Si O O O O Si O Si Si Si Si O O Si O O O Si Si Si Si O O O O Si O O O Si O O O O O O O O Si O O O O O O O O O Si O Si O Si O Si O O O Hf O O Hf O Hf Hf Hf O O Hf Hf O Hf O O O Hf O Hf O O O O O Hf Hf O O Hf O Hf O O O O O O Hf Hf O O Hf O O O O O Hf O Hf O O O Hf O Hf O O O Hf Hf O O Hf O O O O O O O O P O Ge P Ge O O P O O O O P O O O O O O O P P O", "tags": "011110101110101011011100011100110011010010000101001111111101111000100001212211212121211222211211112122212211112111122122121122222212211212112121111111111111111111111111111", "positions_angstrom": [[6.169, 8.598, 8.457], [0.819, 9.571, 12.086], [9.962, 3.028, 9.996], [7.284, 2.922, 13.777], [8.503, 2.645, 10.738], [3.147, 6.063, 6.698], [3.668, 4.834, 12.541], [7.966, 6.501, 5.954], [4.726, 8.119, 9.321], [7.588, 5.254, 10.941], [2.614, 5.558, 14.867], [3.481, 0.656, 8.117], [7.997, 5.749, 18.844], [1.668, 5.991, 7.388], [6.157, 5.226, 11.701], [1.436, 3.488, 6.088], [7.566, 6.893, 13.445], [2.344, 9.411, 11.597], [7.749, 8.847, 8.648], [1.043, 4.748, 12.829], [5.079, 1.155, 10.138], [9.026, 5.176, 11.738], [9.06, 3.06, 6.434], [9.16, 4.525, 7.079], [2.323, 1.757, 8.305], [10.189, 5.63, 12.781], [4.178, 2.21, 13.824], [10.061, 8.586, 11.904], [2.502, 4.258, 5.075], [5.231, 5.897, 5.298], [8.616, 7.687, 9.41], [8.08, 2.572, 12.324], [0.892, 1.212, 8.826], [1.892, 6.64, 8.867], [3.338, 7.227, 9.639], [2.472, 4.55, 13.572], [6.396, 6.218, 6.441], [0.193, 7.978, 17.337], [6.425, 4.864, 7.379], [9.197, 1.808, 7.468], [7.561, 3.854, 10.116], [5.918, 7.503, 7.297], [6.14, 3.351, 6.802], [2.119, 2.193, 6.753], [5.834, 2.175, 7.871], [2.912, 2.544, 9.664], [3.899, 4.96, 5.725], [8.734, 9.221, 12.594], [10.445, 3.09, 5.494], [4.702, 3.563, 6.053], [9.42, 8.333, 16.315], [2.695, 0.166, 10.7], [0.038, 7.173, 12.513], [7.325, 4.562, 14.063], [4.004, 5.869, 10.23], [3.612, 1.498, 10.759], [3.773, 1.763, 12.31], [8.583, 1.17, 9.927], [7.493, 2.953, 5.919], [2.537, 8.059, 10.771], [7.579, 6.722, 10.222], [9.73, 8.37, 10.329], [0.194, 2.224, 16.934], [9.209, 6.753, 8.285], [0.376, 6.528, 6.467], [5.028, 0.92, 8.536], [8.17, -0.14, 17.309], [9.854, 1.72, 8.95], [5.696, 10.062, 8.036], [9.309, 6.097, 6.837], [1.32, 4.409, 7.448], [4.651, 5.744, 11.698], [6.981, 9.865, 22.889], [5.198, 8.685, 17.513], [1.728, 2.129, 24.655], [5.232, 3.5, 23.18], [6.591, 3.662, 18.89], [2.985, 8.419, 18.846], [3.483, 6.084, 24.282], [1.893, 8.779, 21.094], [1.731, 3.499, 23.182], [3.493, 8.174, 16.793], [8.731, 8.751, 23.182], [5.173, 3.035, 20.912], [5.234, 4.939, 24.706], [7.059, 2.342, 20.456], [-0.072, 5.613, 19.834], [6.98, 7.339, 22.698], [-0.017, 6.086, 24.282], [-0.022, 7.338, 22.698], [8.731, 7.38, 24.655], [6.766, 0.436, 19.99], [1.689, 9.938, 19.555], [5.233, 10.189, 24.705], [3.266, 7.237, 20.585], [0.081, 9.254, 18.383], [8.936, 6.123, 21.011], [8.744, 3.221, 21.065], [1.728, 7.379, 24.657], [-0.072, 6.683, 18.215], [1.73, 8.75, 23.184], [6.983, 6.085, 24.282], [3.476, 7.338, 22.699], [8.749, 1.661, 19.022], [-0.018, 0.836, 24.28], [-0.019, 9.863, 22.892], [-0.058, 2.187, 20.498], [1.691, 3.05, 21.17], [3.666, 0.282, 20.0], [1.755, 6.023, 20.425], [-0.022, 2.087, 22.696], [8.366, 3.891, 17.135], [3.155, 3.446, 18.886], [8.872, 1.917, 16.837], [7.386, 7.213, 20.565], [8.731, 10.189, 24.706], [3.475, 2.087, 22.696], [4.7, 4.649, 18.478], [-0.017, 4.615, 22.893], [1.732, 10.188, 24.706], [-0.112, 0.188, 20.447], [5.229, 2.13, 24.651], [1.579, 1.507, 19.171], [5.339, 9.63, 19.209], [1.734, 4.937, 24.707], [3.482, 0.836, 24.28], [8.729, 2.13, 24.651], [3.482, 4.614, 22.892], [5.229, 7.38, 24.654], [8.732, 3.501, 23.18], [2.689, 1.992, 16.746], [6.982, 0.837, 24.278], [3.481, 9.863, 22.892], [1.492, 7.914, 16.446], [4.904, 0.957, 17.533], [5.231, 8.751, 23.181], [3.358, 2.184, 20.53], [6.977, 2.09, 22.695], [7.245, 8.552, 19.051], [8.669, 10.001, 19.45], [8.733, 4.939, 24.706], [8.59, 8.772, 21.063], [6.982, 4.616, 22.89], [5.2, 8.444, 20.875], [1.616, 4.404, 16.808], [3.021, 10.107, 16.501], [7.82, 6.389, 15.888], [4.617, 7.219, 12.404], [3.758, 0.952, 16.55], [0.295, 3.749, 19.096], [1.538, 2.89, 17.902], [2.936, 4.958, 16.298], [7.473, 8.634, 13.618], [9.553, 5.538, 14.272], [5.682, 2.744, 13.587], [8.035, 5.828, 14.577], [7.482, 9.323, 15.191], [2.837, 3.098, 14.129], [4.346, 8.001, 14.781], [9.622, 0.216, 15.424], [4.533, 8.411, 13.37], [4.752, 6.007, 19.842], [7.9, 2.185, 15.019], [6.165, 5.246, 17.205], [3.389, 9.329, 12.882], [5.868, 9.18, 13.083], [4.275, 1.125, 15.029], [3.421, 6.094, 17.256], [8.754, 9.682, 16.047], [7.393, 4.725, 17.933], [4.12, 4.043, 16.326]]}, "run_times": ["melt and quench of 2 cells with the learned potential PET-MAD, 64 runs (171 atoms): 2,592 to 8,457 s each on 4 vCPUs (AMD EPYC, Intel Xeon).", "r²SCAN relaxation, 127 runs (171 atoms): 116 to 1,870 s each on 16 vCPUs (AMD EPYC, Intel Xeon).", "HSE06 single point, 4 runs (171 atoms): 499 to 594 s each on 16 vCPUs (AMD EPYC)."]}